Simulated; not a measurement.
{"formula": "CoSi", "space_group": "P2_13", "property": "Seebeck coefficient against doping and temperature", "of": {"carriers": "electrons"}, "method": {"name": "Boltzmann equation at a constant relaxation time, on HSE06's bands with spin–orbit coupling, as our own script fitted them to its levels and r²SCAN's", "program": "The DFT code and BoltzTraP2 26.3.1", "known_error": "In our tests on five undoped semimetals at 300 K, it had the wrong sign in two, and missed the measured coefficients by 8 to 79 μV/K, while it gave another, Fe₂VAl, a false gap of about 1 eV. Our only test on a doped crystal whose bands overlap by over 0.1 eV in r²SCAN was Cu₃SbSe₄, which is really a semiconductor, and there it missed measured coefficients by up to 370 μV/K."}, "notes": ["BoltzTraP2 interpolated the bands from 355 k-points that symmetry leaves distinct, and misses further points near the edges by about 2 meV.", "Each mass is that of one parabolic band with as many electrons and the same conductivity or Seebeck coefficient. Those are of the electrons alone, and count the undoped crystal's own among them.", "While one sign of carrier conducts, the coefficient depends on how the relaxation time changes with energy, and not on its length. The second set of values has scattering in proportion to the density of states, which in doped crystals missed measurements by more, nearly always falling short, and sometimes had the wrong sign. Among undoped semimetals it had the measured sign in CoSi, NbP, NbAs and TaAs, but on r²SCAN's bands not in Fe₂VAl.", "Doping only moves the Fermi level in the static crystal's bands, which is crude at 10²¹ per cm³. Phonon drag and polarons are left out, and whether the crystal can be so doped or so heated isn't calculated."], "caution": "Some of these results are doubtful; see the notes after them.", "structure": {"cell": {"a": 4.383}, "sites": [["Co", "4a", 0.1043, 0.1043, 0.1043], ["Si", "4a", 0.4065, 0.4065, 0.4065]], "relaxed_in": "r²SCAN", "starting_structure": "a measured one from the Crystallography Open Database"}, "values": {"net_doping_per_cm3": [1e+18, 1e+19, 1e+20, 1e+21], "seebeck_coefficient_microvolt_per_K": {"300 K": [-2, -5, -35, -34], "600 K": [-19, -21, -39, -66], "900 K": [-32, -33, -44, -88]}, "seebeck_coefficient_with_scattering_by_density_of_states_microvolt_per_K": {"300 K": [-66, -64, -41, -7], "600 K": [-58, -58, -51, -17], "900 K": [-59, -58, -55, -29]}, "conductivity_over_relaxation_time_1e18_per_ohm_m_s": {"300 K": [8.4, 8.4, 9.2, 40], "600 K": [15, 15, 15, 40], "900 K": [23, 23, 24, 41]}, "undoped_seebeck_coefficient_microvolt_per_K": {"300 K": -2, "600 K": -18, "900 K": -32}, "undoped_seebeck_coefficient_with_scattering_by_density_of_states_microvolt_per_K": {"300 K": -66, "600 K": -59, "900 K": -59}, "undoped_conductivity_over_relaxation_time_1e18_per_ohm_m_s": {"300 K": 8.4, "600 K": 14, "900 K": 23}, "undoped_carriers_of_each_sign_per_cm3": {"300 K": 1.1e+20, "600 K": 2.2e+20, "900 K": 4e+20}, "fermi_level_above_the_conduction_band_bottom_eV": {"300 K": [0.18, 0.18, 0.2, 0.44], "600 K": [0.22, 0.22, 0.24, 0.43], "900 K": [0.26, 0.26, 0.27, 0.42]}, "conductivity_mass_in_electron_masses": {"300 K": [0.45, 0.45, 0.48, 0.7], "600 K": [0.55, 0.55, 0.56, 0.71], "900 K": [0.63, 0.63, 0.64, 0.74]}, "seebeck_mass_in_electron_masses": {"300 K": [0.58, 0.58, 0.64, 1.1], "600 K": [0.77, 0.78, 0.81, 1.2], "900 K": [0.96, 0.96, 0.98, 1.2]}, "highest_power_factor_over_relaxation_time_1e10_W_per_m_K2_s": {"300 K": 4.6, "600 K": 17, "900 K": 31}, "doping_at_that_power_factor_per_cm3": {"300 K": 1e+21, "600 K": 1e+21, "900 K": 1e+21}, "seebeck_coefficient_at_that_power_factor_microvolt_per_K": {"300 K": -34, "600 K": -66, "900 K": -88}, "overlap_of_these_bands_eV": 0.18}, "ground_state": {"method": "r²SCAN", "program": "dft", "energy_above_hull_meV_per_atom": 0, "magnetic_order": "none"}, "notes_on_the_results": {"notes": ["The bands are r²SCAN's, corrected by a fit to HSE06's own levels at 69 k-points. Near the edges the fit misses a point that is left out of it by about 12 meV, on average.", "The bands have an overlap of 0.18 eV, against an overlap of 0.22 eV in r²SCAN with spin–orbit coupling. A narrow gap or an overlap can change much with the method, and these results with it.", "Within 0.3 eV of their bottom, the conduction bands have minima at R (one valley, shared by 2 bands) and at Γ (one valley, 0.18 eV higher). Near the valence band's top the fit misses one of HSE06's own levels by 26 meV. Valleys with a barrier of under 15 meV between them count as one.", "If the real crystal has a gap, even HSE06 may leave it too narrow or closed, since the structure was relaxed without one, which can move the bonds that set it.", "The undoped crystal's own electrons and holes change the coefficient by 10 μV/K or more up to 10²⁰ per cm³ at 300 K, up to 10²⁰ at 600 K and up to 10²¹ at 900 K, and the second set's often at heavier doping and lower temperature too. Those values hang on the overlap, and on giving electrons and holes the same relaxation time.", "The undoped values hang on the overlap, and the coefficient above all on the assumption that electrons and holes have the same relaxation time.", "The highest power factor is sought among the dopings of 10¹⁷ to 10²¹ per cm³ that give the coefficient the carriers' own sign, and leave the Fermi level within 0.5 eV of the overlap. At 300, 600 and 900 K it is still rising at one of those limits. At 300, 600 and 900 K its coefficient is under 100 μV/K in size, so the carriers' own conduction of heat would leave a poor thermoelectric.", "The remaining notes are on the crystal's structure and ground state.", "Learned potentials relaxed some other structures of this formula and put them higher, and DFT didn't calculate them, so one may still be lower."]}, "run_times": {"this_property": ["r²SCAN+SOC single point with band energies, 9 runs (8 atoms, 686 k-points): from 18 s (bands at 4 k-points) to 38 s (bands at 155 k-points) on 16 vCPUs (Intel Xeon), summing to 3.4 min.", "Gaussian-process model of a hybrid's correction to the bands, 4 runs: 3 to 5 s each on 4 vCPUs (AMD EPYC), summing to 15 s.", "HSE06+SOC single point with band energies, 3 runs (8 atoms, 54 k-points, light settings): from 4.0 min (bands at 19 k-points) to 7.0 min (bands at 23 k-points) on 16 vCPUs (Intel Xeon), summing to 16 min.", "BoltzTraP2, band interpolation and Boltzmann transport (8 atoms, 14 bands, 355 irreducible k-points): 27 s on 4 vCPUs (AMD EPYC).", "BoltzTraP2, band interpolation and search for valleys (8 atoms, 14 bands, 355 irreducible k-points): 19 s on 4 vCPUs (AMD EPYC).", "Together these used 5.1 vCPU-hours."]}}